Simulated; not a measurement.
{"formula": "Sr3(AsO4)2", "space_group": "R-3m", "property": "Seebeck coefficient against doping and temperature", "of": {"carriers": "holes"}, "method": {"name": "Boltzmann equation at a constant relaxation time, on r²SCAN's bands with spin–orbit coupling", "program": "The DFT code and BoltzTraP2 26.3.1", "known_error": "In our only tests with gaps over 1 eV in r²SCAN, on three oxides and TiCoSb, whose gaps reach 2.2 eV, it fell short of all 14 measured coefficients, typically by a third."}, "notes": ["BoltzTraP2 interpolated the bands from 98 k-points that symmetry leaves distinct, and misses further points near the edges by about 1 meV.", "Each mass is that of one parabolic band with as many holes and the same conductivity or Seebeck coefficient.", "The values without an axis are for grains of all orientations side by side.", "While one sign of carrier conducts, the coefficient depends on how the relaxation time changes with energy, and not on its length. The second set of values has scattering in proportion to the density of states, which in doped crystals missed measurements by more, nearly always falling short, and sometimes had the wrong sign.", "Doping only moves the Fermi level in the static crystal's bands, which is crude at 10²¹ per cm³. Phonon drag and polarons are left out, and whether the crystal can be so doped or so heated isn't calculated.", "The remaining notes are on the crystal's structure and ground state.", "The gap in r²SCAN is typically 20 to 30% too narrow, by our tests."], "caution": "Some of these results are doubtful; see the notes after them.", "values": {"net_doping_per_cm3": [1e+18, 1e+19, 1e+20, 1e+21], "seebeck_coefficient_microvolt_per_K": {"300 K": [718, 520, 325, 151], "600 K": [811, 613, 415, 222], "900 K": [858, 660, 462, 266]}, "seebeck_coefficient_with_scattering_by_density_of_states_microvolt_per_K": {"300 K": [636, 439, 246, 84], "600 K": [742, 544, 347, 159], "900 K": [801, 602, 404, 211]}, "seebeck_coefficient_by_axis_microvolt_per_K": {"a": {"300 K": [743, 545, 349, 171], "600 K": [827, 629, 431, 236], "900 K": [872, 674, 476, 279]}, "c": {"300 K": [700, 502, 307, 132], "600 K": [795, 596, 399, 208], "900 K": [842, 644, 446, 250]}}, "conductivity_over_relaxation_time_1e18_per_ohm_m_s": {"300 K": [0.0079, 0.079, 0.78, 7.0], "600 K": [0.0057, 0.057, 0.57, 5.3], "900 K": [0.0042, 0.042, 0.42, 4.0]}, "conductivity_over_relaxation_time_by_axis_1e18_per_ohm_m_s": {"a": {"300 K": [0.005, 0.05, 0.5, 5.0], "600 K": [0.0043, 0.043, 0.43, 4.1], "900 K": [0.0034, 0.034, 0.34, 3.2]}, "c": {"300 K": [0.014, 0.14, 1.3, 11], "600 K": [0.0086, 0.086, 0.85, 7.6], "900 K": [0.0059, 0.058, 0.58, 5.4]}}, "fermi_level_below_the_valence_band_top_eV": {"300 K": [-0.15, -0.09, -0.03, 0.05], "600 K": [-0.37, -0.25, -0.13, 0.0], "900 K": [-0.61, -0.43, -0.25, -0.07]}, "conductivity_mass_in_electron_masses": {"300 K": [3.6, 3.6, 3.6, 4.0], "600 K": [4.9, 4.9, 5.0, 5.3], "900 K": [6.7, 6.7, 6.8, 7.1]}, "seebeck_mass_in_electron_masses": {"300 K": [5.7, 5.7, 5.8, 6.1], "600 K": [5.8, 5.9, 5.9, 5.8], "900 K": [5.6, 5.6, 5.6, 5.6]}, "highest_power_factor_over_relaxation_time_1e10_W_per_m_K2_s": {"300 K": 16, "600 K": 26, "900 K": 28}, "doping_at_that_power_factor_per_cm3": {"300 K": 1e+21, "600 K": 1e+21, "900 K": 1e+21}, "seebeck_coefficient_at_that_power_factor_microvolt_per_K": {"300 K": 151, "600 K": 222, "900 K": 266}, "gap_of_these_bands_eV": 5.02}, "structure": {"cell": {"a": 5.588, "c": 20.064}, "sites": [["Sr", "3a", 0, 0, 0], ["Sr", "6c", 0, 0, 0.2033], ["As", "6c", 0, 0, 0.4062], ["O", "6c", 0, 0, 0.3226], ["O", "18h", 0.1649, 0.8351, 0.5656]], "relaxed_in": "r²SCAN", "starting_structure": "a calculated one from the Materials Project"}, "ground_state": {"method": "r²SCAN", "program": "dft", "energy_above_hull_meV_per_atom": 0, "magnetic_order": "none"}, "notes_on_the_results": {"notes": ["The bands have a gap of 5.02 eV, against a gap of 5.03 eV without spin–orbit coupling.", "Within 0.3 eV of their top, the valence bands have maxima at the zone-boundary point k = (0, 0, 1.5) (one valley, shared by 2 bands), at the zone-boundary point k = (0, 0, 1.5) (one valley, 0.09 eV lower), at the zone-boundary point k = (0, 0.5, 1) (3 valleys, 0.20 eV lower), at the zone-boundary point k = (0, 0, 1.5) (one valley, 0.28 eV lower) and further off at other points. Here k is in the reciprocal axes of the conventional cell. Valleys with a barrier of under 15 meV between them count as one.", "The highest power factor is sought among the dopings of 10¹⁷ to 10²¹ per cm³ that give the coefficient the carriers' own sign, and leave the Fermi level within 0.5 eV of the gap. At 300, 600 and 900 K it is still rising at one of those limits.", "The remaining notes are on the crystal's structure and ground state.", "Learned potentials relaxed some other structures of this formula and put them higher, and DFT didn't calculate them, so one may still be lower."]}, "run_times": {"this_property": ["r²SCAN+SOC single point with band energies, 3 runs (13 atoms, 4×4×4 k-mesh): from 8 s (bands at 32 k-points) to 16 s (bands at 80 k-points) on 16 vCPUs (AMD EPYC), summing to 33 s.", "BoltzTraP2, band interpolation and Boltzmann transport (13 atoms, 12 bands, 98 irreducible k-points): 6 s on 4 vCPUs (AMD EPYC).", "BoltzTraP2, band interpolation and search for valleys (13 atoms, 12 bands, 98 irreducible k-points): 3 s on 4 vCPUs (AMD EPYC).", "Together these used 9.4 vCPU-minutes."]}}